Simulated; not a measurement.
{"formula": "Sc6WO12", "space_group": "R-3", "property": "lattice thermal conductivity", "of": {"temperature_K": 300}, "method": {"name": "the phonons' Boltzmann equation with three-phonon, four-phonon and isotope scattering, and wave-like tunnelling between branches, on forces from r²SCAN", "program": "The DFT code, phono3py 4.13 and FourPhonon 1.3, with our own scripts for the force constants", "known_error": "In our test of r²SCAN near 300 K on 44 crystals that are bonded in three dimensions, it lay typically 13% above single crystals' measured values and 50% above polycrystals', and one in ten was off by a factor of 2."}, "notes": ["The crystal is taken as perfectly ordered, and any mixing of its elements on one kind of site, as in a solid solution, would usually lower the conductivity, and greatly if their masses differ widely.", "The conductivity is a mean over directions, for the perfect lattice as it is at 0 K, whether or not that survives to this temperature.", "The force constants were fitted to the forces in 74 randomly displaced supercells, with Born charges found by perturbation theory with r²SCAN.", "The strongest bonds set the cubic forces' share, which says little of a loosely held atom.", "The carriers' medians are weighted by the heat that each mode carries, and that of the free path needn't be the product of the other two. These medians follow whichever modes still carry the heat, so more scattering can raise them.", "Branches are counted from the lowest at each wavevector.", "The phonons' mesh has 375 wavevectors, and a listed mode's share of the heat is that of all its equivalent wavevectors together. The modes nearest Γ also stand for the longer waves that the mesh misses, so their shares, and those of the lowest frequencies, depend on the mesh.", "Tunnelling between branches is in the conductivity, and is left out of the shares of the heat and of the medians. Tunnelling isn't calculated again for any figure in grains, with one isotope or without four-phonon scattering.", "The grains' walls are taken to scatter every phonon.", "Wavevectors q are in the reciprocal axes of the conventional cell.", "The values leave out spin–orbit coupling.", "The remaining notes are on the crystal's structure and ground state.", "In a wide-gap oxide of Ti, V, Nb, Ta, Mo or W, the gap in r²SCAN is typically 0 to 15% below the measured edge of absorption, by our tests."], "structure": {"cell": {"a": 9.242, "c": 8.728}, "sites": [["Sc", "18f", 0.0331, 0.2498, 0.639], ["W", "3a", 0, 0, 0], ["O", "18f", 0.0243, 0.1847, 0.8796], ["O", "18f", 0.0242, 0.2169, 0.3945]], "relaxed_in": "r²SCAN", "starting_structure": "a calculated one from the Materials Cloud three-dimensional crystals database, as copied in the data set Massive Atomic Diversity"}, "values": {"conductivity_W_per_m_K": 6.0, "conductivity_by_axis_W_per_m_K": {"a": 5.5, "b": 5.5, "c": 7.1}, "isotopically_pure_conductivity_W_per_m_K": 6.0, "conductivity_in_100_nm_grains_W_per_m_K": 4.1, "lattice_thermal_diffusivity_mm2_per_s": 2.2, "isochoric_heat_capacity_MJ_per_m3_K": 2.75, "heat_carriers": {"median_free_path_nm": 54, "median_speed_km_per_s": 3.9, "median_lifetime_ps": 11, "percent_of_heat_capacity_that_carries_half_the_heat": 0.4}, "frequency_below_which_heat_is_carried_cm-1": {"50%": 66, "90%": 223}, "percent_of_heat_by_frequency_cm-1": {"0 to 50": 32, "50 to 100": 45, "100 to 150": 8, "150 to 200": 4, "200 to 250": 3, "250 to 300": 2, "300 to 350": 2, "over 350": 4}, "percent_of_heat_by_branch": {"1": 23, "2": 34, "3": 23, "4": 2, "5": 2, "6": 1, "7 to 57": 15}, "modes_that_carry_the_most_heat": [{"branch": 2, "at": "q = (1/5, 0, 0)", "equivalent_wavevectors": 6, "frequency_cm-1": 38, "speed_km_per_s": 4.5, "lifetime_ps": 46, "percent_of_heat": 10.3}, {"branch": 3, "at": "q = (1/5, 0, 0)", "equivalent_wavevectors": 6, "frequency_cm-1": 61, "speed_km_per_s": 6.9, "lifetime_ps": 16, "percent_of_heat": 8.1}, {"branch": 3, "at": "q = (0, 1/5, 1/5)", "equivalent_wavevectors": 6, "frequency_cm-1": 88, "speed_km_per_s": 6.8, "lifetime_ps": 11, "percent_of_heat": 4.6}, {"branch": 2, "at": "q = (1/5, 0, 1/5)", "equivalent_wavevectors": 6, "frequency_cm-1": 50, "speed_km_per_s": 4.2, "lifetime_ps": 27, "percent_of_heat": 4.3}, {"branch": 1, "at": "q = (1/5, 0, 0)", "equivalent_wavevectors": 6, "frequency_cm-1": 30, "speed_km_per_s": 3.7, "lifetime_ps": 27, "percent_of_heat": 4.0}, {"branch": 3, "at": "q = (1/5, 0, 1/5)", "equivalent_wavevectors": 6, "frequency_cm-1": 82, "speed_km_per_s": 6.6, "lifetime_ps": 8.8, "percent_of_heat": 3.5}, {"branch": 1, "at": "q = (0, 0, 1/5)", "equivalent_wavevectors": 2, "frequency_cm-1": 33, "speed_km_per_s": 4.3, "lifetime_ps": 51, "percent_of_heat": 3.4}, {"branch": 2, "at": "q = (0, 0, 1/5)", "equivalent_wavevectors": 2, "frequency_cm-1": 33, "speed_km_per_s": 4.3, "lifetime_ps": 51, "percent_of_heat": 3.4}], "heat_capacity_weighted_anharmonic_linewidth_percent_of_frequency": 2.6, "cubic_forces_at_classical_thermal_displacements_percent_of_harmonic": 15, "four_phonon_percent_of_heat_carrying_phonons_scattering": 7, "tunnelling_percent_of_conductivity": 13}, "ground_state": {"method": "r²SCAN", "program": "dft", "energy_above_hull_meV_per_atom": 0, "magnetic_order": "none"}, "notes_on_the_results": {"notes": ["The conductivity would be 7% higher without four-phonon scattering, and unchanged in the relaxation-time approximation.", "Our own correction for the longest sound waves, which phono3py's mesh samples poorly, gives 17% of the conductivity.", "A separate calculation of its harmonic spectrum, by frozen waves, found no imaginary mode at its own wavevectors."]}, "run_times": {"this_property": ["Drawing of randomly displaced supercells: 1 s on 4 vCPUs (AMD EPYC).", "r²SCAN single point, 66 runs: from 7 s (57 atoms, 2×2×2 k-mesh) to 53 s (95 atoms, 4 k-points) on 16 vCPUs, summing to 24 min.", "r²SCAN single point, 12 runs: from 11 s to 27 s (both of those: 57 atoms, 4 k-points) on 4 vCPUs, summing to 3.8 min.", "r²SCAN DFPT permittivity and Born charges with their ground state (19 atoms, 54 k-points, 96-point k-mesh for the field's response in a reduced basis): 1.9 min on 16 vCPUs (AMD EPYC).", "phono3py and FourPhonon, phonon Boltzmann transport with three-phonon scattering and randomly sampled four-phonon processes, after a fit of force constants to given forces (19 atoms, 375 three-phonon q-points): 2.8 min on 16 vCPUs (AMD EPYC).", "Together these used 7.8 vCPU-hours."]}}